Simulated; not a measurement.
{"title": "On amorphous HfOF₂, one Hf atom takes 3 Br in exchange for the surface's halide", "sort": "ligand exchange", "process": "A model of a step in thermal atomic layer etching. Materials and reagents are varied systematically, so this pair needn't be a known or workable etch.", "surface": "amorphous HfOF₂. The reacting atom is one of the top Hf atoms, chosen for its bonds to F. As prepared it has 6 F as neighbours, of which 1 F is terminal. But the starting surface here is a rebuilt form that a search found, 0.24 eV below the prepared one in r²SCAN+rVV10, in which the Hf atom has moved 2.1 Å and has 6 F and 1 O as neighbours.", "notation": "Each energy is that of its equation's right side less the left, so it's negative where energy is released. What isn't in square brackets is a gas.", "series": [{"series": "On fluorides and fluorinated surfaces, a metal atom takes 3 Br in exchange for the surface's halide", "what_changes": "the surface", "here": "amorphous HfOF₂"}, {"series": "On amorphous HfOF₂, one Hf atom takes 3 of an anionic ligand in exchange for the surface's halide", "what_changes": "the ligand", "here": "Br"}, {"series": "On amorphous HfOF₂, one Hf atom takes one Br after another", "what_changes": "their number", "here": 3}], "method": {"slab": "The slab is the lowest of 16 melts that were quenched within about 25 ps by the learned potential PET-MAD with D3(BJ). Both its sides were relaxed in r²SCAN+rVV10 before its lowest atoms were held. For this record DFT relaxed all but the 36 held atoms of the slab's 104 (Hf₂₆O₂₆F₅₂), in a periodic cell of 11.80 by 11.80 Å at 90° (1.39 nm²) that is 32.5 Å high.", "dft": "Plane-wave PAW DFT in our DFT code, with a cutoff of 570 eV (around which the plane waves fade out), the Γ point alone, Gaussian smearing of 0.02 eV and a dipole correction. Each gas is one molecule in a box, at the same cutoff. Structures were converged on r²SCAN+rVV10's own forces, to 0.03 eV/Å unless a doubt says otherwise, by our optimiser, in which a learned potential only chooses the next point. Each energy is then a single point with a search for lower electronic states, magnetic ones included. The values in HSE06-D3(BJ), rev-vdW-DF2, RPBE and ωB97M-V are such single points on r²SCAN+rVV10's structures, and not those methods' own minima or saddles. RPBE has no dispersion term, so can put a state that dispersion binds, as it does a large adsorbed molecule, far too high.", "search": "Each changed surface was searched with the potential PET-MAD-S 1.6, learned from r²SCAN without spin, with D3(BJ) added, in 432 to 624 relaxations from random starts, short hot dynamics, ligands placed anew and hops of anions. Only forms in which every ligand is whole and bonded to the reacting atom, and no other metal atom has moved by over 1.6 Å, were counted. Those counts include a deeper search, from new starts and with more moves of anions, for the surface with 2 Br on its Hf atom and 2 F fewer, the surface with 3 Br on its Hf atom and 3 F fewer and the surface without its Hf atom and 4 F. The vacancy was also searched without the limit on moves, which gained 0.1 eV at most. More starts were then made from these states' forms and their relatives' (with other ligands, or more or fewer, on this slab or a like one), and most were first relaxed and ranked with a second learned potential. Such a start led DFT to the given form of [the starting surface]. This record's counts and times leave out that ranking, and the starts that weren't kept. Molecules' shapes and spins were searched with the learned potential OrbMol-v2. DFT relaxed the lowest one or few of each, and its own lowest is given. A lower form may exist."}, "known_errors": ["This sort missed our check against the temperatures at which chlorosilanes and TiCl₄ begin to etch fluoride powders, which tests only an order. Over 17 cases, the energy of an atom's whole removal from one flat face in r²SCAN+rVV10 put 28 of 38 like pairs (74%) in the measured order, where the mark was 75% and chance gives 50%. Those cases rest on seven slabs, and no other ligand or sort of surface was tested.", "A search with twice the effort and another seed led DFT to a form of one of the changed surfaces over 0.1 eV lower in 11 of 46 repeated cases (by up to 1.33 eV). Those repeats were made without any deeper search. On halides, slabs with 1.5 to 2.1 times the atoms changed 12 cases' energies by 0.076 eV on average (2.1% of their mean size), and by at most 0.22. VASP, on the same structures and where it found the same total moments, changed 26 cases' energies by 0.035 eV on average (1.3% of their mean size), and by at most 0.18. A finer k-mesh changed 24 cases' energies by 0.007 eV on average (0.2% of their mean size), and by at most 0.08.", "With two or more ligands on the atom, one search alone can miss a far lower form. ", "Molecules and crystals passed our check of the changes between like cases, against measured or tabulated enthalpies, which include the vibrations that these energies lack. r²SCAN+rVV10's mean errors, with their shares of the enthalpies' mean size, were 0.17 eV (5%) for 19 sublimations of halides, 0.10 eV (9%) for 13 gaseous dimers and adducts, 0.31 eV (33%) for 9 gas reactions that each exchange two to four F for Cl (half of it from InF₃ alone) and 0.33 eV (35%) for 4 reactions that form gaseous acetylacetonates. In the first two groups its values mostly lie above the enthalpies. On r²SCAN+rVV10's structures the four shares were 4, 8, 50 and 52% in HSE06-D3(BJ); 11, 10, 39 and 46% in rev-vdW-DF2; 43, 42, 41 and 53% in RPBE; 4, 5, 35 and 24% in ωB97M-V.", "Energies are electronic ones, extrapolated to no smearing, with no zero-point, thermal or entropy terms and no spin–orbit coupling. They hold for this slab and coverage, and the slab's size wasn't varied for this case.", "These are differences between minima. No barrier was calculated, nor any decomposition of the ligands, and each gas is the one written molecule, though some would condense or form larger ones."], "doubts": ["An amorphous surface has many unlike sites, and this is one site of one small model."], "values": [{"quantity": "energy to take up the last ligand from its acid", "definition": "[the surface with 2 Br on its Hf atom and 2 F fewer] + HBr → [the surface with 3 Br on its Hf atom and 3 F fewer] + HF", "eV": {"r²SCAN+rVV10": 0.39, "HSE06-D3(BJ)": 0.24, "rev-vdW-DF2": 0.44, "RPBE": 0.79, "ωB97M-V": 0.36}, "agreement": "The 4 methods with dispersion agree on the sign, and span 0.20 eV, or 51% of r²SCAN+rVV10's value. RPBE, without dispersion, has the same sign as r²SCAN+rVV10."}, {"quantity": "energy for the atom to leave with its ligands", "definition": "[the surface with 3 Br on its Hf atom and 3 F fewer] → [the surface without its Hf atom and 4 F] + HfFBr₃", "eV": {"r²SCAN+rVV10": 2.76, "HSE06-D3(BJ)": 2.54, "rev-vdW-DF2": 1.95, "RPBE": -0.37, "ωB97M-V": 2.93}, "agreement": "The 4 methods with dispersion agree on the sign, and span 0.98 eV, or 36% of r²SCAN+rVV10's value. RPBE, without dispersion, has the opposite sign to r²SCAN+rVV10."}, {"quantity": "energy for the atom to leave as its plain halide", "definition": "[the starting surface] → [the surface without its Hf atom and 4 F] + HfF₄", "eV": {"r²SCAN+rVV10": 3.19, "HSE06-D3(BJ)": 2.64, "rev-vdW-DF2": 2.25, "ωB97M-V": 3.29}}, {"quantity": "energy of the whole removal from this site", "definition": "[the starting surface] + 3 HBr → [the surface without its Hf atom and 4 F] + HfFBr₃ + 3 HF", "eV": {"r²SCAN+rVV10": 3.75, "HSE06-D3(BJ)": 2.96, "rev-vdW-DF2": 2.91, "RPBE": 0.9, "ωB97M-V": 3.85}, "agreement": "The 4 methods with dispersion agree on the sign, and span 0.94 eV, or 25% of r²SCAN+rVV10's value. RPBE, without dispersion, has the same sign as r²SCAN+rVV10."}, {"quantity": "energy to take up the last ligand from another reagent", "definition": "[the surface with 2 Br on its Hf atom and 2 F fewer] + SiBr₄ → [the surface with 3 Br on its Hf atom and 3 F fewer] + SiFBr₃", "eV": {"r²SCAN+rVV10": -0.16, "HSE06-D3(BJ)": -0.16, "rev-vdW-DF2": -0.04, "RPBE": 0.33, "ωB97M-V": -0.18}, "agreement": "The 4 methods with dispersion agree on the sign, and span 0.14 eV, or 87% of r²SCAN+rVV10's value. RPBE, without dispersion, has the opposite sign to r²SCAN+rVV10."}, {"quantity": "energy of the whole removal from this site by that reagent", "definition": "[the starting surface] + 3 SiBr₄ → [the surface without its Hf atom and 4 F] + HfFBr₃ + 3 SiFBr₃", "eV": {"r²SCAN+rVV10": 2.1, "HSE06-D3(BJ)": 1.75, "rev-vdW-DF2": 1.47, "ωB97M-V": 2.25}}], "notes": ["With 2 Br, 1 of the surface's own F has gone to a new site, and that state's energy includes this, on which the methods can differ much.", "In the search for the surface with 3 Br on its Hf atom and 3 F fewer, the learned potential met a form 0.21 eV below its own lowest, in which a ligand was no longer bonded to the reacting atom, and which DFT didn't calculate. That form was passed over, so the state may be metastable.", "With 3 Br, 1 of the surface's own F has gone to a new site, and that state's energy includes this, on which the methods can differ much."], "states": {"about": "All of these are r²SCAN+rVV10's, unless a key names another method. An atom's number is its place in the cell, and a bonded neighbour is any atom within about 1.3 times the sum of the covalent radii. A slab's gap and edges are those of the whole thin slab at its k-points, surface states and underside included, so they aren't the material's own. Where a molecule has no bound empty level, its LUMO is a state of its box. The dipole is the whole cell's, and is positive where its positive end is on top. Numbers differ from state to state. Positions are those of the reacting atom, its ligands and their bonded neighbours, or of the atoms around a vacancy, with the vacuum along +z.", "each": [{"state": "the starting surface", "formula": "Hf₂₆O₂₆F₅₂", "other_starts_relaxed_by_dft_lie_higher_by_eV": [0.24], "bonded_neighbours_Å": {"Hf59": "F48 1.88, F13 2.02, F25 2.12, F28 2.12, F46 2.13, F42 2.18, O89 2.20"}, "bonds_that_tie_it_to_the_surface_Å": {"Hf59": [2.02, 2.12, 2.12, 2.13, 2.18, 2.2]}, "bader_charges_e": {"Hf59": 2.86}, "gap_eV": {"r²SCAN+rVV10": 4.99, "HSE06-D3(BJ)": 6.2}, "band_edges_from_the_vacuum_eV": {"r²SCAN+rVV10": {"highest_filled": -8.75, "lowest_empty": -3.75}, "HSE06-D3(BJ)": {"highest_filled": -9.54, "lowest_empty": -3.34}}, "dipole_e_Å": -0.16, "positions_Å": "F13 4.50 -0.51 15.27; F25 7.27 -3.07 15.65; F28 6.74 0.88 15.06; F42 4.94 -2.58 16.37; F46 8.11 -1.32 14.35; F48 6.92 -0.79 17.37; Hf59 6.40 -1.14 15.60; O89 5.67 -2.30 13.86"}, {"state": "the surface with 2 Br on its Hf atom and 2 F fewer", "formula": "Hf₂₆O₂₆Br₂F₅₀", "other_starts_relaxed_by_dft_lie_higher_by_eV": [0.02, 0.11, 0.26, 0.33, 0.54, 0.63], "bonded_neighbours_Å": {"Hf57": "F25 1.98, F11 2.03, F47 2.08, O87 2.16, Br104 2.47, Br103 2.74"}, "bonds_that_tie_it_to_the_surface_Å": {"Hf57": [1.98, 2.03, 2.08, 2.16]}, "ligands'_bonds_to_metal_atoms_Å": ["Br: Br103–Hf51 2.74, Br103–Hf57 2.74", "Br: Br104–Hf57 2.47"], "rise_from_its_starting_place_Å": 0.03, "bader_charges_e": {"Hf57": 2.66, "Br103": -0.61, "Br104": -0.55, "sum over the ligands": -1.16}, "gap_eV": {"r²SCAN+rVV10": 4.46, "HSE06-D3(BJ)": 5.36}, "dipole_e_Å": -0.16}, {"state": "the surface with 3 Br on its Hf atom and 3 F fewer", "formula": "Hf₂₆O₂₆Br₃F₄₉", "other_starts_relaxed_by_dft_lie_higher_by_eV": [0.45, 0.45, 0.84], "bonded_neighbours_Å": {"Hf56": "F46 1.97, F11 2.03, O86 2.16, Br103 2.47, Br104 2.65, Br102 2.74"}, "bonds_that_tie_it_to_the_surface_Å": {"Hf56": [1.97, 2.03, 2.16]}, "ligands'_bonds_to_metal_atoms_Å": ["Br: Br102–Hf50 2.72, Br102–Hf56 2.74", "Br: Br103–Hf56 2.47", "Br: Br104–Hf53 2.69, Br104–Hf56 2.65"], "rise_from_its_starting_place_Å": 0.13, "bader_charges_e": {"Hf56": 2.58, "Br102": -0.61, "Br103": -0.54, "Br104": -0.6, "sum over the ligands": -1.75}, "gap_eV": {"r²SCAN+rVV10": 4.14, "HSE06-D3(BJ)": 5.01}, "band_edges_from_the_vacuum_eV": {"r²SCAN+rVV10": {"highest_filled": -8.2, "lowest_empty": -4.06}, "HSE06-D3(BJ)": {"highest_filled": -8.73, "lowest_empty": -3.72}}, "dipole_e_Å": -0.16, "positions_Å": "F11 6.68 1.01 15.03; F46 4.35 -0.53 15.35; Hf50 3.63 -2.61 14.77; Hf53 7.58 -3.26 13.48; Hf56 6.26 -0.85 15.73; O86 5.85 -2.22 14.11; Br102 5.20 -3.06 16.95; Br103 6.77 -0.07 18.02; Br104 8.75 -1.56 15.20"}, {"state": "HBr", "formula": "HBr", "bonded_neighbours_Å": {"H1": "Br2 1.42"}, "bader_charges_e": {"H1": 0.13, "Br2": -0.13}}, {"state": "HF", "formula": "HF", "bonded_neighbours_Å": {"H1": "F2 0.92"}, "bader_charges_e": {"H1": 0.72, "F2": -0.72}}, {"state": "the surface without its Hf atom and 4 F", "formula": "Hf₂₅O₂₆F₄₈", "other_starts_relaxed_by_dft_lie_higher_by_eV": [0.02, 0.18, 0.25, 0.31], "bonded_neighbours_Å": {"O84": "Hf52 2.00, Hf49 2.10, Hf50 2.25", "F23": "Hf49 1.91", "Hf52": "F45 1.90, F11 2.25, O84 2.00, O91 2.01, O81 2.18, O86 2.30", "F26": "Hf61 1.88", "Hf49": "F23 1.91, F5 2.12, O99 2.01, O85 2.07, O84 2.10, O98 2.19", "Hf61": "F26 1.88, F47 2.04, F34 2.06, F6 2.07, F33 2.09, F9 2.13, F17 2.20", "F44": "Hf70 1.89", "Hf54": "O81 2.01, O96 2.01, O99 2.02, O94 2.08, F24 2.04, F36 2.16"}, "gap_eV": {"r²SCAN+rVV10": 5.14, "HSE06-D3(BJ)": 6.32}, "dipole_e_Å": -0.27, "positions_Å": "F23 4.69 -2.60 16.43; F26 7.35 1.70 15.04; F44 -0.54 -2.48 16.90; Hf49 3.75 -2.59 14.77; Hf52 7.45 -3.10 13.52; Hf54 4.78 -5.40 12.50; Hf61 6.44 1.83 13.40; O84 5.61 -2.37 13.82"}, {"state": "HfFBr₃", "formula": "HfBr₃F", "bonded_neighbours_Å": {"Hf1": "F2 1.87, Br4 2.45, Br3 2.45, Br5 2.45"}, "bader_charges_e": {"Hf1": 2.38, "F2": -0.67, "Br3": -0.57, "Br4": -0.57, "Br5": -0.57}, "homo_lumo_gap_eV": {"r²SCAN+rVV10": 5.25, "HSE06-D3(BJ)": 6.05}, "positions_Å": "Hf1 8.45 8.46 7.98; F2 8.55 9.75 6.63; Br3 8.26 6.25 6.92; Br4 10.50 8.60 9.33; Br5 6.48 8.92 9.36"}, {"state": "HfF₄", "formula": "HfF₄", "bonded_neighbours_Å": {"Hf1": "F5 1.89, F2 1.89, F4 1.89, F3 1.89"}, "bader_charges_e": {"Hf1": 2.78, "F5": -0.69}}, {"state": "SiBr₄", "formula": "SiBr₄", "bonded_neighbours_Å": {"Si1": "Br4 2.19, Br3 2.19, Br5 2.19, Br2 2.19"}, "bader_charges_e": {"Si1": 2.72, "Br5": -0.68}}, {"state": "SiFBr₃", "formula": "SiBr₃F", "bonded_neighbours_Å": {"Si1": "F2 1.58, Br3 2.18, Br4 2.18, Br5 2.18"}, "bader_charges_e": {"Si1": 2.94, "F2": -0.86, "Br5": -0.69}}]}, "run_times": ["r²SCAN+rVV10 relaxation in our DFT code, with the learned potential PET-MAD choosing the steps, 26 runs (99 to 104 atoms): 48 to 323 s each on 16 vCPUs (AMD EPYC, Intel Xeon, Intel Xeon 6975P-C).", "r²SCAN+rVV10 single point in our DFT code, with a search for lower electronic states, 26 runs (99 to 104 atoms): 113 to 368 s each on 16 vCPUs (AMD EPYC, AMD EPYC 9755, Intel Xeon, Intel Xeon 6975P-C).", "search for low forms with the learned potential PET-MAD and D3(BJ), 9 runs (99 to 104 atoms): 821 to 4,129 s each on 16 vCPUs (AMD EPYC, Intel Xeon).", "search for low forms with the learned potential PET-MAD and D3(BJ) (104 atoms): 1,740 s on 32 vCPUs (AMD EPYC).", "rev-vdW-DF2 single point in our DFT code, with a search for lower electronic states, 5 runs (99 to 104 atoms): 53 to 152 s each on 16 vCPUs (AMD EPYC, AMD EPYC 9755, Intel Xeon).", "RPBE single point in our DFT code, with a search for lower electronic states, 5 runs (99 to 104 atoms): 50 to 140 s each on 16 vCPUs (AMD EPYC, AMD EPYC 9755, Intel Xeon, Intel Xeon 6975P-C).", "HSE06-D3(BJ) single point in our DFT code, with a search for lower electronic states, 3 runs (104 atoms): 24 to 30 s each on one H100.", "ωB97M-V single point in our DFT code, with a search for lower electronic states, 3 runs (104 atoms): 55 to 67 s each on one H100.", "search for a molecule's low forms with the learned potential OrbMol-v2, 6 runs (2 to 5 atoms): 9 to 16 s each on 8 vCPUs (AMD EPYC, Intel Xeon).", "r²SCAN+rVV10 relaxation of a molecule in our DFT code, with the learned potential OrbMol-v2 choosing the steps, 6 runs (2 to 5 atoms): 12 to 49 s each on 16 vCPUs (AMD EPYC, Intel Xeon).", "r²SCAN+rVV10 single point of a molecule in our DFT code, with a search for lower electronic states, 6 runs (2 to 5 atoms): 32 to 57 s each on 8 vCPUs (AMD EPYC).", "rev-vdW-DF2 single point of a molecule in our DFT code, with a search for lower electronic states, 6 runs (2 to 5 atoms): 18 to 77 s each on 8 vCPUs (AMD EPYC, Intel Xeon).", "RPBE single point of a molecule in our DFT code, with a search for lower electronic states, 6 runs (2 to 5 atoms): 9 to 41 s each on 8 vCPUs (AMD EPYC, Intel Xeon).", "HSE06-D3(BJ) single point of a molecule in our DFT code, with a search for lower electronic states, 2 runs (2 atoms): 19 to 21 s each on 8 vCPUs (AMD EPYC).", "ωB97M-V single point of a molecule in our DFT code, with a search for lower electronic states, 2 runs (2 atoms): 59 to 66 s each on 8 vCPUs (AMD EPYC).", "HSE06-D3(BJ) single point in our DFT code, with a search for lower electronic states, 2 runs (99 atoms): 599 to 848 s each on 16 vCPUs (AMD EPYC, Intel Xeon).", "ωB97M-V single point in our DFT code, with a search for lower electronic states, 2 runs (99 atoms): 1,665 to 1,842 s each on 16 vCPUs (AMD EPYC).", "HSE06-D3(BJ) single point of a molecule in our DFT code, with a search for lower electronic states (5 atoms): 34 s on 16 vCPUs (AMD EPYC).", "ωB97M-V single point of a molecule in our DFT code, with a search for lower electronic states (5 atoms): 191 s on 16 vCPUs (Intel Xeon).", "HSE06-D3(BJ) single point of a molecule in our DFT code, with a search for lower electronic states, 3 runs (5 atoms): 11 s each on one H200.", "ωB97M-V single point of a molecule in our DFT code, with a search for lower electronic states, 2 runs (5 atoms): 17 s each on one H100.", "ωB97M-V single point of a molecule in our DFT code, with a search for lower electronic states (5 atoms): 17 s on one H200."]}